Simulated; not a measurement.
{"formula": "Sr2ZnTeS5", "space_group": "Cmc2_1", "property": "elastic stiffness", "method": {"name": "r²SCAN, from the stresses under small strains with the atoms relaxed, at 0 K", "program": "dft", "known_error": "In our tests of r²SCAN on semiconductors and insulators without moments, the bulk modulus was typically 6% from the measured one (167 crystals), and the shear modulus 4%, mostly too high (57)."}, "notes": ["The values leave out spin–orbit coupling."], "caution": "Some of these results are doubtful; see the notes after them.", "structure": {"cell": {"a": 3.979, "b": 17.471, "c": 12.392}, "sites": [["Sr", "4a", 0, 0.097, 0], ["Sr", "4a", 0, 0.1228, 0.3706], ["Zn", "4a", 0, 0.4418, 0.227], ["Te", "4a", 0, 0.2192, 0.6524], ["S", "4a", 0, 0.056, 0.6275], ["S", "4a", 0, 0.2717, 1.0027], ["S", "4a", 0, 0.3004, 0.2953], ["S", "4a", 0, 0.3601, 0.6782], ["S", "4a", 0, 0.499, 0.3913]], "relaxed_in": "r²SCAN", "starting_structure": "a calculated one from the Alexandria database"}, "values": {"bulk_modulus_GPa": null, "shear_modulus_GPa": null, "young_modulus_GPa": null, "poisson_ratio": null, "elastically_stable": null, "elastic_constants_GPa": null, "density_g_per_cm3": 4.08}, "ground_state": {"method": "r²SCAN", "program": "dft", "energy_above_hull_meV_per_atom": 52, "magnetic_order": "none"}, "notes_on_the_results": {"notes": ["A strain of about 1% moves atoms by up to 0.33 Å, too far for the stresses to be taken as linear in it, so there are no reliable elastic constants. The crystal is very soft along that motion, or unstable. Atoms of the site Te move furthest, one of them roughly along a, under the strain ε₃ = +1%, ε₆ = −1.5% (x along a and y in the plane of a and b).", "A linear fit to the stresses all the same gives, in GPa, C₁₁ = 101, C₁₂ = 24.3, C₁₃ = 23.1, C₂₂ = 86.1, C₂₃ = 34.7, C₃₃ = 47.5, C₄₄ = 20.9, C₅₅ = −17.0, C₆₆ = 21.1 (atoms relaxed under strains of about 1%, x along a and y in the plane of a and b). By those the crystal would be mechanically unstable, but such a fit can't show that it is. These numbers may be far off, and don't count as results.", "The remaining notes are on the crystal's structure and ground state.", "Without spin–orbit coupling, a narrow gap in r²SCAN of a compound of Sb, Te, Hg or Tl can be too wide as well as too narrow."]}, "run_times": {"this_property": ["r²SCAN relaxation in a fixed cell for the elastic constants, 6 runs (18 atoms, 144 k-points): from 63 s (7 steps) to 2.0 min (10 steps) on 16 vCPUs (AMD EPYC), summing to 9.0 min."]}}